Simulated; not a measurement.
{"material": "amorphous Ho₀.₇Si₀.₃O₁.₄₁N₀.₁₆ on Ge", "family": "amorphous insulators on silicon, germanium and other cubic channels", "design": {"channel": "Ge", "host": "Ho", "guest": "Si", "share": 0.3, "nitrogen": 0.1}, "what": "one periodic stack of amorphous Ho₀.₇Si₀.₃O₁.₄₁N₀.₁₆ and Ge(001), with two interfaces", "formula": "Ho35Ge88N9O85Si15", "method": "A stack is periodic, with two abrupt interfaces on Ge(001), and has no native oxide, interlayer, hydrogen or fixed charge. The insulator has just enough extra anions to take the electrons of the faces' cut bonds. The insulator was melted and quenched between the faces by the learned potential PET-MAD, with every mass set to 25 u, under restraints that keep the channel whole, its back bonds free of anions, the anions apart and the film unpolarised. Then r²SCAN relaxed it for up to about eight steps at one k-point, with the channel's inner planes held, and lined up the two sides by the potentials at their atoms. The insulator's edges are medians over 6 cells of the glass alone, which PET-MAD quenched and r²SCAN relaxed. They are from PBE0 with 1/ε∞ of exact exchange, in one snapshot of PET-MAD's zero-point and 300 K vibrations. The channel's edges are HSE06's at r²SCAN's lattice, with the valence edge raised as spin–orbit coupling raises r²SCAN's. The code is our DFT code, but for the channel's lattice and spin–orbit shift and the glass's ε∞, which are VASP's.", "check_against_measurements": {"summary": "This method failed its check, against internal photoemission from one group on 12 channels and photoemission from seven groups on silicon. Between channels, a change in the insulator's conduction edge over the channel's valence edge was 0.68 eV off (root mean square), where 0.5 was allowed and predicting no change gives 0.70. A change of insulator was 0.69 eV off for electrons, against 0.64, and 0.87 for holes, against 0.92. Without silica, both were about twice as far off as predicting no change. Against internal photoemission, the conduction edges of insulators other than silica lay 0.5 eV too low on silicon, on average, and 0.5 eV too high on germanium. Barriers for holes were 0.7 eV too high on average, and Al₂O₃'s and HfO₂'s on silicon 0.9 to 2.3 eV too high. Nine of the alloy channels weren't compared, SiGe among them. The channel's gap, which the barrier for electrons subtracts, is unchecked, as are the density, the permittivity and the bonds.", "properties": {}}, "known_limit": "Where our DFT code holds a lanthanide's 4f shell in the core, it uses pslibrary's PAW files with an added f projector. That projector was set by agreement with VASP, so a repeat in VASP isn't wholly independent.", "caveats": ["The potential feels no long-range field, and it sets where the ions near the interface end up, and so the interface's dipole. Melting eight pairs again in r²SCAN moved their mean barriers by up to 0.7 eV, and the standard errors leave that out.", "A stack has a gap if r²SCAN gives it over 0.3 eV at its one k-point. The others are averaged in, and the mean is unsound if they are the majority.", "The learned potential treated Ho as Y. DFT has Ho with its 4f shell in the core, so the edges leave out any 4f levels.", "By our own rule, a cell is partly crystallised if its cations' strongest Bragg peak is over half a perfect crystal's. Glassy ones have 0.15 to 0.4 of it, and some lie between.", "The hybrid's gaps of these glasses can miss those of real films by about 2 eV either way. Silica's is 9.9 eV against a measured 8.9 (Afanas'ev and Stesmans, 2000)."], "this_stack": {"electron_barrier_ev": 2.746, "hole_barrier_ev": 2.228, "r2scan_gap_at_one_k_point_ev": 0.426}, "mean_of_all_stacks": {"electron_barrier_ev": 2.569, "hole_barrier_ev": 2.404, "percent_with_a_gap": 90.0}, "partly_crystallised": false, "strongest_bragg_peak_of_the_cations": 0.198, "mean_atom_of_the_channel_faces": {"bonds_to_insulator_anions": 1.938, "bonds_to_insulator_cations": 0.0, "bonds_along_the_face": 0.0, "share_with_under_four_bonds": 0.125}, "largest_force_left_ev_angstrom": 0.407, "quench_ps": 13.8, "structure_from_learned_potential": {"lattice_angstrom": [[11.361, 0.0, 0.0], [0.0, 11.361, 0.0], [0.0, 0.0, 32.711]], "sites_fractional": [["Ge", 0.0236, 0.0121, 0.4396], ["Ge", 0.224, 0.2284, 0.4356], ["Ge", 0.057, 0.545, 0.4345], ["Ge", 0.3076, 0.8181, 0.45], ["Ge", 0.5082, 0.9994, 0.4298], ["Ge", 0.7275, 0.2037, 0.436], ["Ge", 0.5187, 0.5151, 0.4314], ["Ge", 0.7515, 0.7249, 0.4286], ["Ge", 0.1216, 0.3758, 0.3923], ["Ge", 0.3712, 0.1232, 0.3907], ["Ge", 0.147, 0.8784, 0.3959], ["Ge", 0.3662, 0.6409, 0.3973], ["Ge", 0.6299, 0.3638, 0.3924], ["Ge", 0.8781, 0.1107, 0.3922], ["Ge", 0.6323, 0.8704, 0.3886], ["Ge", 0.8932, 0.612, 0.3887], ["Ge", 0.9964, 0.2482, 0.3491], ["Ge", 0.2504, 0.0009, 0.3468], ["Ge", 0.0082, 0.7563, 0.3495], ["Ge", 0.2524, 0.5027, 0.3501], ["Ge", 0.4975, 0.2506, 0.3482], ["Ge", 0.7526, 0.9978, 0.3466], ["Ge", 0.4978, 0.7466, 0.3485], ["Ge", 0.7514, 0.4957, 0.3479], ["Ge", 0.125, 0.125, 0.3039], ["Ge", 0.375, 0.375, 0.3039], ["Ge", 0.125, 0.625, 0.3039], ["Ge", 0.375, 0.875, 0.3039], ["Ge", 0.625, 0.125, 0.3039], ["Ge", 0.875, 0.375, 0.3039], ["Ge", 0.625, 0.625, 0.3039], ["Ge", 0.875, 0.875, 0.3039], ["Ge", 0.0, 0.0, 0.2605], ["Ge", 0.25, 0.25, 0.2605], ["Ge", 0.0, 0.5, 0.2605], ["Ge", 0.25, 0.75, 0.2605], ["Ge", 0.5, 0.0, 0.2605], ["Ge", 0.75, 0.25, 0.2605], ["Ge", 0.5, 0.5, 0.2605], ["Ge", 0.75, 0.75, 0.2605], ["Ge", 0.125, 0.375, 0.2171], ["Ge", 0.375, 0.125, 0.2171], ["Ge", 0.125, 0.875, 0.2171], ["Ge", 0.375, 0.625, 0.2171], ["Ge", 0.625, 0.375, 0.2171], ["Ge", 0.875, 0.125, 0.2171], ["Ge", 0.625, 0.875, 0.2171], ["Ge", 0.875, 0.625, 0.2171], ["Ge", 0.0, 0.25, 0.1737], ["Ge", 0.25, 0.0, 0.1737], ["Ge", 0.0, 0.75, 0.1737], ["Ge", 0.25, 0.5, 0.1737], ["Ge", 0.5, 0.25, 0.1737], ["Ge", 0.75, 0.0, 0.1737], ["Ge", 0.5, 0.75, 0.1737], ["Ge", 0.75, 0.5, 0.1737], ["Ge", 0.125, 0.125, 0.1302], ["Ge", 0.375, 0.375, 0.1302], ["Ge", 0.125, 0.625, 0.1302], ["Ge", 0.375, 0.875, 0.1302], ["Ge", 0.625, 0.125, 0.1302], ["Ge", 0.875, 0.375, 0.1302], ["Ge", 0.625, 0.625, 0.1302], ["Ge", 0.875, 0.875, 0.1302], ["Ge", 0.0088, 0.9937, 0.0835], ["Ge", 0.2506, 0.2497, 0.0833], ["Ge", 0.0051, 0.5027, 0.084], ["Ge", 0.25, 0.7485, 0.0857], ["Ge", 0.5004, 0.0044, 0.0859], ["Ge", 0.7543, 0.2421, 0.0895], ["Ge", 0.505, 0.4946, 0.0862], ["Ge", 0.7515, 0.7487, 0.0875], ["Ge", 0.1393, 0.3886, 0.0381], ["Ge", 0.3771, 0.1209, 0.0381], ["Ge", 0.1341, 0.8641, 0.0354], ["Ge", 0.3812, 0.6264, 0.0448], ["Ge", 0.6213, 0.3493, 0.0462], ["Ge", 0.8806, 0.1282, 0.0447], ["Ge", 0.6336, 0.8805, 0.0462], ["Ge", 0.8696, 0.6258, 0.0412], ["Ge", 0.992, 0.2678, 0.0032], ["Ge", 0.2994, 0.9594, 0.9928], ["Ge", 0.9583, 0.7788, 0.994], ["Ge", 0.2859, 0.506, 0.9931], ["Ge", 0.4732, 0.2721, 0.9938], ["Ge", 0.7621, 0.9994, 0.0008], ["Ge", 0.5141, 0.7501, 0.0049], ["Ge", 0.7726, 0.4541, 0.0098], ["O", 0.6778, 0.0327, 0.9559], ["O", 0.4112, 0.9643, 0.7665], ["Ho", 0.3026, 0.6876, 0.8885], ["O", 0.8356, 0.376, 0.5476], ["O", 0.7673, 0.6936, 0.6424], ["O", 0.08, 0.6896, 0.7733], ["Ho", 0.7442, 0.1868, 0.6751], ["O", 0.7786, 0.0268, 0.7219], ["N", 0.397, 0.2068, 0.6405], ["Ho", 0.1172, 0.8537, 0.8209], ["O", 0.77, 0.8387, 0.8984], ["O", 0.9288, 0.1648, 0.5493], ["Ho", 0.7328, 0.1781, 0.5474], ["O", 0.0874, 0.235, 0.7284], ["O", 0.9913, 0.964, 0.8551], ["O", 0.6003, 0.7928, 0.7176], ["O", 0.007, 0.9478, 0.6217], ["Si", 0.0968, 0.2573, 0.9154], ["O", 0.7448, 0.5606, 0.8119], ["O", 0.1379, 0.6787, 0.5562], ["O", 0.9784, 0.9426, 0.484], ["Ho", 0.6976, 0.6897, 0.7631], ["O", 0.8766, 0.6841, 0.7302], ["O", 0.8085, 0.6098, 0.5488], ["Si", 0.5466, 0.4344, 0.7064], ["Ho", 0.0843, 0.7743, 0.6111], ["O", 0.8012, 0.7291, 0.4791], ["Ho", 0.9092, 0.5669, 0.6722], ["O", 0.9285, 0.8093, 0.5634], ["Si", 0.7823, 0.4861, 0.5734], ["O", 0.1803, 0.9909, 0.7669], ["O", 0.9639, 0.7512, 0.9384], ["N", 0.6154, 0.7063, 0.9647], ["O", 0.4752, 0.77, 0.8796], ["O", 0.0994, 0.1557, 0.6107], ["Ho", 0.2449, 0.5503, 0.6809], ["Ho", 0.4848, 0.8971, 0.827], ["N", 0.4265, 0.9169, 0.4684], ["Ho", 0.5922, 0.665, 0.6676], ["Si", 0.0729, 0.3568, 0.7012], ["O", 0.8878, 0.0983, 0.7875], ["O", 0.1126, 0.1365, 0.887], ["Ho", 0.2823, 0.1985, 0.699], ["O", 0.7778, 0.6096, 0.9121], ["O", 0.8919, 0.9205, 0.9821], ["O", 0.9447, 0.3651, 0.6774], ["O", 0.7219, 0.2268, 0.7481], ["O", 0.051, 0.8476, 0.7133], ["Ho", 0.8087, 0.9207, 0.8344], ["Ho", 0.747, 0.8077, 0.5853], ["Si", 0.3878, 0.8349, 0.6081], ["O", 0.4237, 0.8629, 0.975], ["N", 0.4602, 0.5023, 0.6708], ["O", 0.3077, 0.0215, 0.8332], ["N", 0.0887, 0.4901, 0.7259], ["O", 0.1657, 0.9014, 0.5566], ["O", 0.6227, 0.3369, 0.6801], ["Ho", 0.6402, 0.1526, 0.9037], ["Ho", 0.2358, 0.2956, 0.6022], ["O", 0.2765, 0.5723, 0.9432], ["O", 0.9284, 0.6996, 0.8611], ["O", 0.8537, 0.4786, 0.6157], ["Si", 0.6533, 0.5824, 0.9395], ["N", 0.4337, 0.9763, 0.6026], ["O", 0.2835, 0.2859, 0.48], ["Si", 0.8601, 0.7279, 0.9028], ["Ho", 0.6903, 0.3889, 0.7844], ["O", 0.6293, 0.6269, 0.4428], ["O", 0.5566, 0.5332, 0.9081], ["O", 0.0049, 0.3382, 0.8897], ["O", 0.654, 0.527, 0.7243], ["Ho", 0.9371, 0.185, 0.847], ["O", 0.3645, 0.5313, 0.8574], ["O", 0.9918, 0.5037, 0.4831], ["O", 0.6056, 0.78, 0.5415], ["O", 0.7116, 0.9893, 0.5612], ["O", 0.2443, 0.0061, 0.9451], ["O", 0.5579, 0.4104, 0.8282], ["Si", 0.7594, 0.0995, 0.7648], ["Ho", 0.9981, 0.9893, 0.5498], ["Ho", 0.0651, 0.953, 0.9154], ["Si", 0.4543, 0.0693, 0.6428], ["O", 0.7887, 0.0932, 0.8704], ["O", 0.0815, 0.6262, 0.6524], ["Ho", 0.5852, 0.8692, 0.9246], ["O", 0.6133, 0.101, 0.4529], ["Si", 0.1129, 0.5432, 0.7725], ["O", 0.5407, 0.1672, 0.5348], ["Si", 0.0513, 0.065, 0.644], ["O", 0.4806, 0.6403, 0.7835], ["O", 0.0972, 0.1486, 0.4581], ["O", 0.3093, 0.7086, 0.7288], ["O", 0.8838, 0.3684, 0.9856], ["N", 0.1925, 0.3581, 0.6677], ["Ho", 0.9045, 0.4938, 0.8509], ["O", 0.6519, 0.7979, 0.8179], ["O", 0.5927, 0.0665, 0.6624], ["O", 0.0527, 0.4857, 0.8116], ["O", 0.0828, 0.3538, 0.5648], ["O", 0.3566, 0.7847, 0.5612], ["Ho", 0.44, 0.3169, 0.5147], ["O", 0.9381, 0.1207, 0.6682], ["Ho", 0.3848, 0.3787, 0.806], ["O", 0.302, 0.7615, 0.8119], ["O", 0.7444, 0.2402, 0.6115], ["O", 0.2617, 0.544, 0.7796], ["Ho", 0.9704, 0.6885, 0.5132], ["O", 0.5115, 0.4762, 0.4842], ["Si", 0.2266, 0.7822, 0.538], ["O", 0.3223, 0.1851, 0.7691], ["Ho", 0.2522, 0.8813, 0.7032], ["O", 0.6605, 0.0253, 0.79], ["Ho", 0.5275, 0.3606, 0.62], ["O", 0.3924, 0.011, 0.6868], ["O", 0.3842, 0.2715, 0.8609], ["Ho", 0.3243, 0.1235, 0.8921], ["N", 0.217, 0.758, 0.4877], ["O", 0.4901, 0.3759, 0.7472], ["Ho", 0.9405, 0.2975, 0.607], ["Ho", 0.0023, 0.0501, 0.7314], ["O", 0.5201, 0.0187, 0.8833], ["O", 0.2287, 0.2984, 0.9244], ["Ho", 0.5249, 0.9649, 0.5393], ["O", 0.9357, 0.8597, 0.7814], ["Ho", 0.5645, 0.5992, 0.8451], ["O", 0.1504, 0.044, 0.6804], ["O", 0.6382, 0.4796, 0.5736], ["O", 0.3874, 0.3756, 0.5726], ["O", 0.1714, 0.8275, 0.8841], ["Si", 0.3047, 0.0511, 0.7843], ["Si", 0.343, 0.6685, 0.7757], ["Ho", 0.9861, 0.317, 0.5097], ["O", 0.7943, 0.246, 0.4812], ["O", 0.4943, 0.2303, 0.9405], ["Ho", 0.5687, 0.9719, 0.7222], ["N", 0.4035, 0.4074, 0.9825], ["O", 0.4968, 0.7579, 0.6247], ["O", 0.0326, 0.1981, 0.9564], ["O", 0.6877, 0.4675, 0.9653], ["Si", 0.9808, 0.7675, 0.7464], ["Ho", 0.6389, 0.6216, 0.5137], ["O", 0.2712, 0.8105, 0.6389], ["O", 0.8269, 0.3317, 0.8288], ["Ho", 0.3918, 0.4091, 0.9108]]}, "structure_after_r2scan": {"lattice_angstrom": [[11.361, 0.0, 0.0], [0.0, 11.361, 0.0], [0.0, 0.0, 32.711]], "sites_fractional": [["Ge", 0.021, 0.0169, 0.4398], ["Ge", 0.2253, 0.2316, 0.4354], ["Ge", 0.0608, 0.5527, 0.4398], ["Ge", 0.3092, 0.832, 0.4535], ["Ge", 0.5099, 0.005, 0.431], ["Ge", 0.7286, 0.2082, 0.4376], ["Ge", 0.5159, 0.5186, 0.4331], ["Ge", 0.749, 0.7243, 0.4306], ["Ge", 0.1188, 0.3804, 0.3948], ["Ge", 0.3719, 0.1255, 0.391], ["Ge", 0.1422, 0.8794, 0.3951], ["Ge", 0.3647, 0.6399, 0.3954], ["Ge", 0.6297, 0.3675, 0.3926], ["Ge", 0.8777, 0.1174, 0.3908], ["Ge", 0.6327, 0.8721, 0.3904], ["Ge", 0.8933, 0.6111, 0.3916], ["Ge", 0.0009, 0.2524, 0.3493], ["Ge", 0.2513, 0.0013, 0.3471], ["Ge", 0.0053, 0.7536, 0.3498], ["Ge", 0.2495, 0.5009, 0.35], ["Ge", 0.4985, 0.2517, 0.3484], ["Ge", 0.7519, 0.998, 0.3469], ["Ge", 0.4994, 0.7486, 0.3489], ["Ge", 0.7529, 0.4997, 0.3487], ["Ge", 0.125, 0.125, 0.3039], ["Ge", 0.375, 0.375, 0.3039], ["Ge", 0.125, 0.625, 0.3039], ["Ge", 0.375, 0.875, 0.3039], ["Ge", 0.625, 0.125, 0.3039], ["Ge", 0.875, 0.375, 0.3039], ["Ge", 0.625, 0.625, 0.3039], ["Ge", 0.875, 0.875, 0.3039], ["Ge", 0.0, 0.0, 0.2605], ["Ge", 0.25, 0.25, 0.2605], ["Ge", 0.0, 0.5, 0.2605], ["Ge", 0.25, 0.75, 0.2605], ["Ge", 0.5, 0.0, 0.2605], ["Ge", 0.75, 0.25, 0.2605], ["Ge", 0.5, 0.5, 0.2605], ["Ge", 0.75, 0.75, 0.2605], ["Ge", 0.125, 0.375, 0.2171], ["Ge", 0.375, 0.125, 0.2171], ["Ge", 0.125, 0.875, 0.2171], ["Ge", 0.375, 0.625, 0.2171], ["Ge", 0.625, 0.375, 0.2171], ["Ge", 0.875, 0.125, 0.2171], ["Ge", 0.625, 0.875, 0.2171], ["Ge", 0.875, 0.625, 0.2171], ["Ge", 0.0, 0.25, 0.1737], ["Ge", 0.25, 0.0, 0.1737], ["Ge", 0.0, 0.75, 0.1737], ["Ge", 0.25, 0.5, 0.1737], ["Ge", 0.5, 0.25, 0.1737], ["Ge", 0.75, 0.0, 0.1737], ["Ge", 0.5, 0.75, 0.1737], ["Ge", 0.75, 0.5, 0.1737], ["Ge", 0.125, 0.125, 0.1302], ["Ge", 0.375, 0.375, 0.1302], ["Ge", 0.125, 0.625, 0.1302], ["Ge", 0.375, 0.875, 0.1302], ["Ge", 0.625, 0.125, 0.1302], ["Ge", 0.875, 0.375, 0.1302], ["Ge", 0.625, 0.625, 0.1302], ["Ge", 0.875, 0.875, 0.1302], ["Ge", 0.0031, 0.9976, 0.0829], ["Ge", 0.2505, 0.2498, 0.0836], ["Ge", 0.0026, 0.5053, 0.0847], ["Ge", 0.2465, 0.7513, 0.0855], ["Ge", 0.4998, 0.0039, 0.0861], ["Ge", 0.7524, 0.2436, 0.0895], ["Ge", 0.5007, 0.499, 0.087], ["Ge", 0.7486, 0.7517, 0.088], ["Ge", 0.1349, 0.3892, 0.0396], ["Ge", 0.3801, 0.1233, 0.038], ["Ge", 0.1298, 0.8694, 0.0347], ["Ge", 0.3765, 0.6283, 0.0444], ["Ge", 0.6211, 0.3583, 0.0482], ["Ge", 0.8708, 0.1282, 0.0421], ["Ge", 0.6296, 0.8791, 0.0453], ["Ge", 0.8661, 0.6302, 0.0419], ["Ge", 0.9859, 0.2739, 0.0044], ["Ge", 0.2939, 0.9654, 0.9922], ["Ge", 0.9511, 0.7834, 0.9945], ["Ge", 0.2799, 0.5025, 0.9949], ["Ge", 0.4811, 0.2776, 0.9968], ["Ge", 0.7505, 0.9976, 0.9973], ["Ge", 0.5068, 0.7524, 0.004], ["Ge", 0.7694, 0.4614, 0.0104], ["O", 0.6613, 0.0188, 0.9542], ["O", 0.382, 0.9603, 0.7679], ["Ho", 0.2767, 0.6734, 0.8892], ["O", 0.8168, 0.3789, 0.5494], ["O", 0.7444, 0.6975, 0.644], ["O", 0.0496, 0.6931, 0.7747], ["Ho", 0.7212, 0.1967, 0.677], ["O", 0.7706, 0.0383, 0.721], ["N", 0.3796, 0.2218, 0.6444], ["Ho", 0.0643, 0.8251, 0.8301], ["O", 0.7536, 0.8313, 0.897], ["O", 0.9139, 0.1702, 0.5537], ["Ho", 0.7185, 0.1842, 0.5507], ["O", 0.0739, 0.248, 0.7297], ["O", 0.9572, 0.957, 0.8606], ["O", 0.586, 0.8013, 0.7218], ["O", 0.9896, 0.9613, 0.6209], ["Si", 0.0831, 0.257, 0.9133], ["O", 0.7291, 0.5681, 0.8149], ["O", 0.1235, 0.6906, 0.5574], ["O", 0.9653, 0.9551, 0.4837], ["Ho", 0.687, 0.7045, 0.7673], ["O", 0.8523, 0.683, 0.7282], ["O", 0.7909, 0.6117, 0.5515], ["Si", 0.5123, 0.4425, 0.7085], ["Ho", 0.072, 0.79, 0.6122], ["O", 0.7935, 0.7288, 0.4821], ["Ho", 0.8961, 0.5755, 0.6716], ["O", 0.9112, 0.8101, 0.5668], ["Si", 0.761, 0.4871, 0.5755], ["O", 0.156, 0.0065, 0.7649], ["O", 0.9476, 0.7487, 0.9401], ["N", 0.5993, 0.7048, 0.9621], ["O", 0.4455, 0.7539, 0.8816], ["O", 0.0891, 0.1711, 0.6131], ["Ho", 0.2246, 0.5651, 0.6833], ["Ho", 0.4401, 0.872, 0.828], ["N", 0.4293, 0.9274, 0.4712], ["Ho", 0.5726, 0.6753, 0.6718], ["Si", 0.0566, 0.3683, 0.7022], ["O", 0.8713, 0.0965, 0.7895], ["O", 0.0875, 0.1313, 0.8872], ["Ho", 0.2775, 0.2249, 0.7043], ["O", 0.7702, 0.6057, 0.9119], ["O", 0.8903, 0.927, 0.9806], ["O", 0.93, 0.3756, 0.6777], ["O", 0.711, 0.2347, 0.7496], ["O", 0.018, 0.8636, 0.7204], ["Ho", 0.7718, 0.9292, 0.8354], ["Ho", 0.7324, 0.8109, 0.5888], ["Si", 0.3689, 0.8509, 0.6129], ["O", 0.4146, 0.8655, 0.9754], ["N", 0.4393, 0.5153, 0.6706], ["O", 0.2771, 0.0144, 0.8344], ["N", 0.0628, 0.5022, 0.7265], ["O", 0.1425, 0.9124, 0.5556], ["O", 0.6007, 0.349, 0.6846], ["Ho", 0.5868, 0.1616, 0.8914], ["Ho", 0.2194, 0.3106, 0.6063], ["O", 0.265, 0.5628, 0.9443], ["O", 0.9288, 0.6961, 0.8633], ["O", 0.8305, 0.4814, 0.6179], ["Si", 0.6436, 0.5803, 0.9387], ["N", 0.4186, 0.9908, 0.6064], ["O", 0.2873, 0.2874, 0.4798], ["Si", 0.8492, 0.7265, 0.9029], ["Ho", 0.6885, 0.4007, 0.7831], ["O", 0.621, 0.6339, 0.4445], ["O", 0.5526, 0.522, 0.9066], ["O", 0.987, 0.3371, 0.8895], ["O", 0.6112, 0.5336, 0.7326], ["Ho", 0.9086, 0.1823, 0.8492], ["O", 0.3495, 0.5146, 0.8589], ["O", 0.9861, 0.5055, 0.4867], ["O", 0.5921, 0.7854, 0.5453], ["O", 0.7018, 0.995, 0.564], ["O", 0.2343, 0.0104, 0.9446], ["O", 0.54, 0.4168, 0.8192], ["Si", 0.7459, 0.1041, 0.7644], ["Ho", 0.9699, 0.9904, 0.5497], ["Ho", 0.046, 0.9542, 0.9189], ["Si", 0.434, 0.0833, 0.6473], ["O", 0.7512, 0.1011, 0.8682], ["O", 0.0653, 0.6412, 0.653], ["Ho", 0.5695, 0.868, 0.9223], ["O", 0.6158, 0.1063, 0.4531], ["Si", 0.0869, 0.5481, 0.7736], ["O", 0.5303, 0.1707, 0.5355], ["Si", 0.0347, 0.0775, 0.644], ["O", 0.4449, 0.6721, 0.7907], ["O", 0.1029, 0.1462, 0.4567], ["O", 0.2765, 0.7184, 0.7326], ["O", 0.8838, 0.3805, 0.9866], ["N", 0.1791, 0.3738, 0.6706], ["Ho", 0.8862, 0.4918, 0.8541], ["O", 0.6223, 0.8035, 0.822], ["O", 0.5714, 0.0785, 0.6679], ["O", 0.0281, 0.4907, 0.813], ["O", 0.0613, 0.3668, 0.5694], ["O", 0.3377, 0.8018, 0.5657], ["Ho", 0.4329, 0.3249, 0.5178], ["O", 0.9197, 0.1384, 0.6661], ["Ho", 0.3685, 0.3679, 0.8073], ["O", 0.2557, 0.7575, 0.8174], ["O", 0.719, 0.2508, 0.6134], ["O", 0.2361, 0.5459, 0.7818], ["Ho", 0.9521, 0.6794, 0.5194], ["O", 0.5053, 0.4819, 0.4857], ["Si", 0.2121, 0.7951, 0.5395], ["O", 0.3057, 0.1879, 0.7769], ["Ho", 0.2272, 0.898, 0.708], ["O", 0.6429, 0.03, 0.7872], ["Ho", 0.51, 0.3723, 0.6227], ["O", 0.3699, 0.0256, 0.6909], ["O", 0.4187, 0.2502, 0.8662], ["Ho", 0.2992, 0.113, 0.8895], ["N", 0.2172, 0.7678, 0.4893], ["O", 0.4277, 0.3722, 0.7415], ["Ho", 0.9222, 0.3014, 0.6106], ["Ho", 0.986, 0.0689, 0.7304], ["O", 0.4842, 0.0048, 0.8828], ["O", 0.2205, 0.2932, 0.914], ["Ho", 0.5135, 0.9726, 0.5442], ["O", 0.8774, 0.8348, 0.7864], ["Ho", 0.5422, 0.596, 0.8448], ["O", 0.1268, 0.0505, 0.6814], ["O", 0.6176, 0.4828, 0.573], ["O", 0.3727, 0.3786, 0.5746], ["O", 0.1463, 0.821, 0.8899], ["Si", 0.2785, 0.0505, 0.7862], ["Si", 0.3063, 0.6754, 0.7793], ["Ho", 0.9706, 0.3237, 0.5146], ["O", 0.7942, 0.2464, 0.4833], ["O", 0.5125, 0.2399, 0.9449], ["Ho", 0.5446, 0.9786, 0.7259], ["N", 0.3889, 0.3968, 0.9831], ["O", 0.4745, 0.7726, 0.6314], ["O", 0.0336, 0.2086, 0.9578], ["O", 0.6775, 0.4718, 0.9676], ["Si", 0.9476, 0.7706, 0.7486], ["Ho", 0.6265, 0.63, 0.5155], ["O", 0.2496, 0.8295, 0.6424], ["O", 0.8103, 0.3351, 0.8293], ["Ho", 0.3899, 0.3988, 0.9132]]}, "definitions": "The barrier for holes is the channel's valence edge less the insulator's, and that for electrons is the insulator's conduction edge less the channel's. By our own rule, the glass's valence edge passes over one filled level for every 20 anions, which in oxides usually puts it 0.2 to 0.7 eV under the highest, and with nitrogen can put it further. Its conduction edge passes over up to as many empty levels that are spread over fewer than ten atoms.", "run_times": ["r²SCAN and HSE06 on the channel's crystal in our DFT code (8 atoms): 44 s on 16 vCPUs (Intel Xeon).", "melt, quench and vibrations of the glass with PET-MAD, 6 runs (103 atoms): 984 to 1,941 s each on 4 vCPUs (AMD EPYC, Intel Xeon).", "r²SCAN relaxation of the glass in our DFT code, 6 runs (103 atoms): 131 to 362 s each on 16 vCPUs (AMD EPYC, Intel Xeon).", "levels of the glass in our DFT code, once with HSE06 and twice with dielectric-dependent PBE0, 6 runs (103 atoms): 192 to 350 s each on 16 vCPUs (AMD EPYC, Intel Xeon).", "melt and quench of the insulator on the channel with PET-MAD, 10 runs (232 atoms): 513 to 1,157 s each on 16 vCPUs (AMD EPYC, Intel Xeon).", "r²SCAN relaxation of the stack in our DFT code, 10 runs (232 atoms): 349 to 1,801 s each on 16 vCPUs (AMD EPYC, Intel Xeon)."]}